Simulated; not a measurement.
{"reaction": "[Mn(HO₂)(H₂O)₅]²⁺ + HO₂⁻ ⇌ [Mn(HO₂)₂(H₂O)₄]⁺ + H₂O", "what": "Binding of HO₂⁻, to give Mn(III) with 2 × peroxide, at a net charge of +1", "ligand": {"name": "peroxide", "as_a_neutral_molecule": "H₂O₂", "SMILES_without_its_movable_protons,_and_with_its_donors_numbered": "[O-:1][O-:2]"}, "about": "An equilibrium in water at 25 °C and infinite dilution, of the sort that decides what wet etches, cleans and polishes dissolve and keep in solution. A complex here has one central atom, and is given in its lowest form found, with whatever number of bound waters that has. Ions and ligands are crossed to fill series, so many of these species would really precipitate, polymerise or react further, or form too slowly to be seen, and none of that is considered.", "series": ["Binding of HO₂⁻, to give M(III) with 2 × peroxide, at a net charge of +1", "Binding of L, with a charge of −1, to give Mn(III) with 2 × L, at a net charge of +1", "Binding of HO₂⁻, to give Mn(III) with n × peroxide, at a net charge of +3 − n"], "method": {"solvent": "There are two models of the water, both inside a continuum. The fuller one gives each solute 12 explicit outer waters, beyond any that are bound to its centre. The other has no outer waters. The continuum has no hydrogen bonds, and hydrates small or highly charged ions too weakly, so without outer waters a reaction that neutralises charge is often too favourable by many powers of ten.", "structures": "The learned potential OrbMol-v2, with a cheap continuum and corrections from DFT, searched the number of bound waters, the donors, the protons' places, the shape and the conformation. The lowest forms were then relaxed in B3LYP-D4 by PySCF, in C-PCM water with SMD's radii, with def2-SVP on H to F, def2-TZVP on heavier atoms (less the main groups' f functions), and diffuse functions on N, chalcogens and halogens. They were ranked by their free energy in ωB97M-V, the main method, less 8 kJ/mol for each bound water, which is our estimate of its gain from outer waters. The lowest was given outer waters, as were any close second and any likely form with one or two more bound waters, which may last only among outer ones. The lowest of those was then taken, by that method and the potential's vibrations, or by DFT's own where those were in doubt. It's used in every method. The model with no outer waters uses the form from which that cluster was begun, which needn't be its own lowest. Except under its clusters, a species is described below as it is with no outer waters.", "outer_waters": "The learned potential searched about 250 arrangements of the outer waters on that form, and B3LYP-D4 relaxed the whole of the likeliest cluster in which the solute keeps its protons and ligands. Its vibrations are from one-sided differences of DFT's forces, less the potential's estimate of their anharmonic error. A solute X has the chemical potential of X(H₂O)₁₂, less that of (H₂O)₁₂ at a twelfth of the liquid's concentration. One minimum so stands for the liquid's many arrangements. Bound waters may come off as it relaxes, which leaves more than 12 outer ones, and those further ones are subtracted at water's own chemical potential. The solute's conformation isn't searched again among the waters, so it may keep an inner hydrogen bond that they would really open. A free ligand, or an ion with only water's ligands, usually has the mean of two or three independent searches. Any CCSD(T) value with outer waters is ωB97M-V's, plus what CCSD(T) changes in the reaction without them, in which each proton is for this counted as H₃O⁺ less H₂O. There is none if a species has another form among the waters.", "free_energies": "All methods share the terms for nuclear motion: a rigid rotor with B3LYP-D4's unscaled harmonic vibrations, from differences of its forces, with Grimme's free-rotor entropy for modes under about 100 cm⁻¹. Small imaginary wavenumbers, which waters' nearly free turns often give, count as real. The terms include the spin's multiplicity and the symmetry number, which for a complex and its clusters is that of its donors on the nearest ideal polyhedron, halved if it's chiral and its ligand isn't. A linear complex has the whole molecule's, if that is larger. Other forms, conformers and orbital degeneracy aren't counted. Solutes are at 1 mol/L, and water is the pure liquid.", "stand_ins": "So it searched again, with a closed-shell element standing in for the centre, for the forms of [Mn(HO₂)(H₂O)₅]²⁺, and for the forms of [Mn(HO₂)₂(H₂O)₄]⁺. DFT relaxed both results with the real element, and the second was taken if it was clearly lower or a new form.", "energies": "Final energies are single points by PySCF, in the def2-TZVPD basis with density fitting, in SMD's continuum of water at 25 °C, with SMD18's radii for Br and I and at least 2 Å for each metal. Elements past Kr have def2's scalar-relativistic core potentials, and there is no other relativity, no spin–orbit coupling and no counterpoise correction. The second continuum is C-PCM, with 1.2 times the van der Waals radii (1.32 Å for H, and at least 2.4 Å for metals) and no surface tensions. The values in a vacuum are on the same structures. There most ions with two or more negative charges don't bind their last electrons, which only the basis holds in. Open shells are unrestricted. Several fillings of the centre's open shell were tried where its levels lie close.", "water": "With outer waters, a water molecule's chemical potential is the step from (H₂O)₁₂ to (H₂O)₁₃, by the means of about 16 searches of each. Without them, it's that of one molecule in the continuum, at 55.34 mol/L.", "properties": "Charges, spins and Wiberg's bond orders are of ωB97M-V's orbitals in SMD, in intrinsic atomic orbitals that are built on the free atoms' Hartree–Fock orbitals. The frontier levels are that calculation's too, where the lowest empty one is often a diffuse state, and the dipole is about the centre of mass.", "tests": "Of 464 species that were searched again with twice the starts, 13 came out over 14 kJ/mol lower with outer waters, which is 2.5 powers of ten in a constant, and 13 as much higher. The largest fall was 25 kJ/mol. Of 925 searches of outer waters on ions that had several, 1 ended over 25 kJ/mol above their middle one, or the lower of two. Such a stray is left out, but wouldn't be noticed in a complex with a ligand, which nearly always has only one. In 189 reactions with no outer waters, ωB97M-V/def2-QZVPPD was 2.9 kJ/mol from the main method on average (4.2% of their free energies' mean size). In 189 reactions with no outer waters, ωB97M-V by Psi4 was 0.9 kJ/mol from the main method on average (1.3% of their free energies' mean size).", "runs": "The runs below include those on rival forms, whose warnings needn't apply to the forms that are used."}, "doubts": ["Some of these results are doubtful; see the notes after them."], "results": [{"model": "with 12 outer waters", "equation": "[Mn(HO₂)(H₂O)₅]²⁺ + HO₂⁻ ⇌ [Mn(HO₂)₂(H₂O)₄]⁺ + H₂O", "known_error": "Against 553 binding constants that were measured, or follow from measured constants, ωB97M-V's values with 12 outer waters were 2.5 powers of ten off on average (50% of their mean size), with a mean error of +1.8. The other methods' average misses were: PBE0-D3(BJ) 3.3, r²SCAN-D4 2.9, CCSD(T) 2.5 (on 131). Between like-charged cases that differ only in the ion or the ligand, the 2741 changes were off by 67% of their measured mean size, and 92% of the 1754 of a power of ten or more had the right sign. Within one oxidation state, the 2708 changes were off by 67% of their measured mean size, and 92% of the 1736 of a power of ten or more had the right sign. The check of ωB97M-V, whose marks were 2 powers of ten, 50% and 85%, was missed. For the 172 with a ligand that we class, like this one, as binding by two donors, the mean error was +2.3, with a standard deviation of 1.8. For the 137 with this case's charges, the mean error was +1.3, with a standard deviation of 2.0. For the 4 with this ion, the mean error was −0.1. Too few have this ligand to give an error for those.", "scatter": "Independent searches of one solute's outer waters scatter by about 6 kJ/mol, which here is a standard deviation of about 1.5 in the value.", "log₁₀ K of binding": {"ωB97M-V": 8.1, "PBE0-D3(BJ)": 7.5, "r²SCAN-D4": 7.9}, "agreement": "The 3 methods agree in sign, and span 0.6, or 7% of ωB97M-V's value. They share the structures and the model of the water, whose errors aren't in that spread."}, {"model": "with no outer waters", "equation": "[Mn(HO₂)(H₂O)₅]²⁺ + HO₂⁻ ⇌ [Mn(HO₂)₂(H₂O)₄]⁺ + H₂O", "known_error": "Against 553 binding constants that were measured, or follow from measured constants, ωB97M-V's values with no outer waters were 9.3 powers of ten off on average (185% of their mean size), with a mean error of +9.3. The other methods' average misses were: PBE0-D3(BJ) 10.0, r²SCAN-D4 10.1, LC-ωPBE-D3(BJ) 10.4, CCSD(T) 9.1 (on 188). Between like-charged cases that differ only in the ion or the ligand, the 2741 changes were off by 121% of their measured mean size, and 93% of the 1754 of a power of ten or more had the right sign. Within one oxidation state, the 2708 changes were off by 120% of their measured mean size, and 93% of the 1736 of a power of ten or more had the right sign. The check of ωB97M-V, whose marks were 2 powers of ten, 50% and 85%, was missed. For the 172 with a ligand that we class, like this one, as binding by two donors, the mean error was +9.8, with a standard deviation of 4.6. For the 137 with this case's charges, the mean error was +7.7, with a standard deviation of 4.2. For the 4 with this ion, the mean error was +18.1. Too few have this ligand to give an error for those.", "log₁₀ K of binding": {"ωB97M-V": 18.3, "PBE0-D3(BJ)": 18.9, "r²SCAN-D4": 20.8, "LC-ωPBE-D3(BJ)": 18.4}, "agreement": "The 4 methods agree in sign, and span 2.5, or 14% of ωB97M-V's value. They share the structures and the model of the water, whose errors aren't in that spread.", "in_another_continuum": {"ωB97M-V in C-PCM": 26.5}}], "free_energy's_parts_kJ_per_mol": {"ωB97M-V energy in a vacuum": -1026.2, "ωB97M-V SMD solvation": 901.1, "B3LYP-D4 nuclear motion, with spin and symmetry": 20.8, "total with no outer waters": -104.4, "ωB97M-V change to the model with outer waters": 58.3, "total with 12 outer waters": -46.1}, "species": [{"species": "[Mn(HO₂)(H₂O)₅]²⁺", "spin": "quintet", "spins_tried": ["quintet"], "ωB97M-V_⟨S²⟩": 6.217, "coordination_number": 6, "shape": "octahedral", "opposite_each_other": ["H₂O and H₂O", "H₂O and H₂O", "H₂O and O of HO₂"], "bonds_to_the_centre": [{"donor": "O of HO₂", "B3LYP-D4_lengths_Å": [1.846], "ωB97M-V_bond_orders": [0.69]}, {"donor": "H₂O", "B3LYP-D4_lengths_Å": [2.042, 2.102, 2.123, 2.146, 2.146], "ωB97M-V_bond_orders": [0.23, 0.22, 0.2, 0.19, 0.19]}], "ωB97M-V_charges_e": {"Mn": 1.67, "HO₂": -0.31, "H₂O, on average": 0.13}, "ωB97M-V_spin_on_the_centre": 4.14, "the_ligands'_movable_protons_are_on": {"O": 1}, "most_positive_proton": {"on": "O", "ωB97M-V_charge_e": 0.45, "B3LYP-D4_bond_length_Å": 0.974}, "ωB97M-V_levels_eV": {"highest filled": -10.612, "lowest empty": -1.88}, "ωB97M-V_dipole_D": 9.75, "ωB97M-V_SMD_solvation_energy_kJ_per_mol": -936.1, "B3LYP-D4_zero_point_energy_kJ_per_mol": 367.2, "symmetry_number": 4, "searched": {"relaxations by the learned potential": 264, "constitutions ranked by DFT": 20, "forms that DFT began to relax": 13}, "its_clusters_with_outer_waters": [{"hydrogen_bonds_given_to_the_outer_waters": 11, "hydrogen_bonds_taken_from_them": 2, "ωB97M-V_charge_on_them_e": 0.79, "B3LYP-D4_bonds_to_the_centre_Å": {"O of HO₂": [1.85], "H₂O": [2.049, 2.105, 2.109, 2.123, 2.194]}, "ωB97M-V_chemical_potential_less_that_with_no_outer_waters_kJ_per_mol": -41.5}]}, {"species": "HO₂⁻", "spin": "singlet", "the_ligands'_movable_protons_are_on": {"O": 1}, "most_positive_proton": {"on": "O", "ωB97M-V_charge_e": 0.394, "B3LYP-D4_bond_length_Å": 0.971}, "ωB97M-V_most_negative_donor's_charge_e": -0.85, "ωB97M-V_levels_eV": {"highest filled": -8.121, "lowest empty": 1.699}, "ωB97M-V_dipole_D": 3.72, "ωB97M-V_SMD_solvation_energy_kJ_per_mol": -365.7, "B3LYP-D4_zero_point_energy_kJ_per_mol": 34.9, "symmetry_number": 1, "searched": {"relaxations by the learned potential": 88, "constitutions ranked by DFT": 1, "forms that DFT began to relax": 3}, "its_clusters_with_outer_waters": [{"hydrogen_bonds_given_to_the_outer_waters": 1, "hydrogen_bonds_taken_from_them": 5, "ωB97M-V_charge_on_them_e": -0.4, "ωB97M-V_chemical_potential_less_that_with_no_outer_waters_kJ_per_mol": -34.4}, {"hydrogen_bonds_given_to_the_outer_waters": 1, "hydrogen_bonds_taken_from_them": 5, "ωB97M-V_charge_on_them_e": -0.4, "ωB97M-V_chemical_potential_less_that_with_no_outer_waters_kJ_per_mol": -32.3}, {"hydrogen_bonds_given_to_the_outer_waters": 1, "hydrogen_bonds_taken_from_them": 4, "ωB97M-V_charge_on_them_e": -0.36, "ωB97M-V_chemical_potential_less_that_with_no_outer_waters_kJ_per_mol": -36.6}]}, {"species": "[Mn(HO₂)₂(H₂O)₄]⁺", "spin": "quintet", "spins_tried": ["quintet"], "ωB97M-V_⟨S²⟩": 6.091, "coordination_number": 6, "shape": "octahedral", "opposite_each_other": ["H₂O and H₂O", "H₂O and O of HO₂", "H₂O and O of HO₂"], "bonds_to_the_centre": [{"donor": "O of HO₂", "B3LYP-D4_lengths_Å": [1.884, 1.887], "ωB97M-V_bond_orders": [0.57, 0.57]}, {"donor": "H₂O", "B3LYP-D4_lengths_Å": [2.057, 2.058, 2.268, 2.268], "ωB97M-V_bond_orders": [0.23, 0.23, 0.14, 0.14]}], "ωB97M-V_charges_e": {"Mn": 1.64, "HO₂, on average": -0.53, "H₂O, on average": 0.1}, "ωB97M-V_spin_on_the_centre": 3.98, "the_ligands'_movable_protons_are_on": {"O": 2}, "most_positive_proton": {"on": "O", "ωB97M-V_charge_e": 0.444, "B3LYP-D4_bond_length_Å": 0.973}, "ωB97M-V_levels_eV": {"highest filled": -9.491, "lowest empty": -1.016}, "ωB97M-V_dipole_D": 11.45, "ωB97M-V_SMD_solvation_energy_kJ_per_mol": -369.9, "B3LYP-D4_zero_point_energy_kJ_per_mol": 347.7, "symmetry_number": 2, "searched": {"relaxations by the learned potential": 352, "constitutions ranked by DFT": 42, "forms that DFT began to relax": 18}, "other_forms": [{"form": "[Mn(HO₂)(H₂O₂)(OH)(H₂O)₃]⁺", "spin": "quintet", "shape": "octahedral", "donors": {"O of HO₂": 1, "OH of H₂O₂": 1, "H₂O": 3, "OH": 1}, "the_ligands'_movable_protons_are_on": {"O": 2, "O, bound to the centre": 1}, "free_energy_above_it_with_no_outer_waters_kJ_per_mol": {"ωB97M-V": 15.2, "PBE0-D3(BJ)": 16.7, "r²SCAN-D4": 21.3, "LC-ωPBE-D3(BJ)": 14.8}}, {"form": "[Mn(HO₂)₂(H₂O)₃]⁺", "spin": "quintet", "shape": "square pyramidal", "donors": {"O of HO₂": 2, "H₂O": 3}, "the_ligands'_movable_protons_are_on": {"O": 2}, "free_energy_above_it_with_no_outer_waters_kJ_per_mol": {"ωB97M-V": 15.8, "PBE0-D3(BJ)": 11.2, "r²SCAN-D4": 14.8, "LC-ωPBE-D3(BJ)": 9.7}}], "B3LYP-D4_harmonic_wavenumbers_cm⁻¹": "60 67 79 86 93 130 134 145 150 158 160 180 185 232 254 258 263 270 276 350 356 365 367 374 375 474 482 500 550 584 594 728 734 926 939 1342 1348 1558 1560 1573 1577 3576 3597 3696 3698 3753 3754 3773 3775 3830 3831", "B3LYP-D4_atoms_Å": "Mn 0.000 0.000 0.000; O -0.220 0.501 -1.803; O 0.221 -0.518 -2.707; O -1.333 1.738 1.702; O -1.342 1.281 0.344; O -1.442 -1.738 -0.204; O 1.671 1.482 0.397; O 0.227 -0.430 1.999; O 1.407 -1.429 -0.459; H -0.593 -1.025 -2.889; H -0.782 2.542 1.665; H -1.178 -2.573 0.216; H -2.334 -1.554 0.131; H 2.406 1.172 0.951; H 2.086 1.831 -0.408; H -0.321 0.233 2.473; H -0.077 -1.307 2.291; H 1.412 -1.499 -1.438; H 2.322 -1.240 -0.188", "its_clusters_with_outer_waters": [{"hydrogen_bonds_given_to_the_outer_waters": 8, "hydrogen_bonds_taken_from_them": 5, "ωB97M-V_charge_on_them_e": 0.36, "B3LYP-D4_bonds_to_the_centre_Å": {"O of HO₂": [1.897, 1.898], "H₂O": [2.016, 2.023, 2.266, 2.351]}, "ωB97M-V_chemical_potential_less_that_with_no_outer_waters_kJ_per_mol": -26.6}], "the_first_cluster's_B3LYP-D4_atoms_Å": "Mn 0.000 0.000 0.000; O 0.231 0.392 -1.842; O 0.459 -0.781 -2.633; O -1.669 1.895 1.269; O -1.141 1.516 -0.009; O -1.721 -1.460 -0.201; O 1.899 1.243 0.612; O -0.085 -0.266 1.997; O 1.219 -1.610 -0.113; H -0.470 -1.038 -2.881; H -0.927 2.459 1.645; H -1.492 -2.386 0.066; H -2.419 -1.141 0.430; H 2.515 0.602 1.026; H 2.322 1.547 -0.228; H -0.758 0.322 2.383; H -0.269 -1.204 2.334; H 1.450 -1.770 -1.047; H 2.061 -1.515 0.426; O -3.448 -0.311 1.540; H -4.222 -0.051 0.978; H -2.919 0.507 1.631; O 3.163 -1.087 1.571; H 4.081 -1.373 1.454; H 2.836 -1.527 2.402; O -2.201 -1.186 -2.831; H -2.169 -1.427 -1.870; H -2.659 -1.912 -3.282; O 2.478 1.955 -1.957; H 1.682 1.384 -2.088; H 3.201 1.492 -2.408; O 0.533 3.176 2.017; H 1.133 2.519 1.588; H 0.734 3.126 2.964; O -5.322 0.554 -0.242; H -4.613 0.819 -0.886; H -5.820 -0.148 -0.688; O 1.129 -4.870 -0.922; H 1.130 -4.435 -1.790; H 1.956 -4.578 -0.506; O -0.536 -2.661 2.901; H -0.654 -3.222 2.097; H -1.449 -2.529 3.262; O -3.118 -2.118 3.585; H -3.316 -1.432 2.902; H -3.281 -1.685 4.437; O 2.114 -2.350 3.731; H 1.160 -2.490 3.536; H 2.129 -1.818 4.542; O -3.224 1.289 -1.834; H -2.966 0.487 -2.333; H -2.498 1.397 -1.175; O -0.992 -3.976 0.542; H -1.657 -4.680 0.543; H -0.228 -4.320 0.012"}], "notes_on_the_results": {"doubts": ["[Mn(HO₂)(H₂O)₅]²⁺: Its ⟨S²⟩ is 6.22 in ωB97M-V, against a pure state's 6.", "[Mn(HO₂)(H₂O)₅]²⁺: In a cluster with outer waters: Its ⟨S²⟩ is 6.19 in ωB97M-V, against a pure state's 6."]}, "run_times": ["a search by a learned potential (OrbMol-v2, with a cheap continuum), with single points and forces by B3LYP-D4 in C-PCM water in PySCF, 2 runs (19 atoms): 298 to 487 s each on 8 vCPUs (AMD EPYC, Intel Xeon).", "relaxation of the likeliest forms by B3LYP-D4 in C-PCM water, in PySCF, 4 runs (19 atoms): 1,226 to 1,733 s each on 8 vCPUs (AMD EPYC, Intel Xeon).", "a search by a learned potential (OrbMol-v2, with a cheap continuum and a closed-shell stand-in for the centre), with single points and forces by B3LYP-D4 in C-PCM water in PySCF, 2 runs (19 atoms): 340 to 450 s each on 8 vCPUs (AMD EPYC, Intel Xeon).", "a search by a learned potential (OrbMol-v2, with a cheap continuum), with single points by B3LYP-D4 in C-PCM water in PySCF, 2 runs (3 atoms): 18 to 51 s each on 8 vCPUs (AMD EPYC).", "relaxation of the likeliest forms by B3LYP-D4 in C-PCM water, in PySCF, 2 runs (3 atoms): 17 to 31 s each on 4 vCPUs (AMD EPYC).", "vibrations by B3LYP-D4 in C-PCM water, in PySCF, 2 runs (3 atoms): 5 to 7 s each on 4 vCPUs (AMD EPYC).", "def2-TZVPD single points in PySCF, in four functionals in SMD water, and in ωB97M-V also in C-PCM and a vacuum, 11 runs (3 to 19 atoms): 11 to 989 s each on 4 vCPUs (AMD EPYC, Intel Xeon).", "vibrations by B3LYP-D4 in C-PCM water, in PySCF, 4 runs (16 to 19 atoms): 254 to 482 s each on 16 vCPUs (AMD EPYC, Intel Xeon).", "a search of outer waters by a learned potential (OrbMol-v2, with a cheap continuum), 5 runs (39 to 55 atoms): 526 to 1,284 s each on 32 vCPUs (AMD EPYC).", "relaxation with outer waters by B3LYP-D4 in C-PCM water, in PySCF, 5 runs (39 to 55 atoms): 289 to 2,407 s each on 16 vCPUs (AMD EPYC, Intel Xeon).", "vibrations with outer waters by B3LYP-D4 in C-PCM water, in PySCF, 9 runs (39 to 55 atoms): 663 to 3,453 s each on 32 vCPUs (AMD EPYC, Intel Xeon).", "def2-TZVPD single points in PySCF, in three functionals in SMD water (55 atoms): 2,460 s on 16 vCPUs (AMD EPYC).", "def2-TZVPD single points in PySCF, in three functionals in SMD water, 3 runs (39 atoms): 1,070 to 1,214 s each on 8 vCPUs (AMD EPYC).", "def2-TZVPD single points in PySCF, in three functionals in SMD water (55 atoms): 1,176 s on 32 vCPUs (Intel Xeon)."]}